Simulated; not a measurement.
{"material": "amorphous Ta₅₆W₂₅Ge₁₉ oxide", "family": "optical oxide films and glasses", "design": {"base": "Ta", "second": "Ge", "second_percent": 19, "third": "W", "third_percent": 25, "fourth": null, "fourth_percent": 0}, "nominal_atomic_percent": {"Ge": 5.38, "O": 71.67, "Ta": 15.86, "W": 7.08}, "method": "One cell of this glass, which learned potentials quenched from the melt and DFT then relaxed. One cell's values scatter about the glass's. Springs kept the hot anions from pairing. So fast a quench leaves more disorder than a real glass has, and the composition may really crystallise or unmix. VASP then calculated the cells in r²SCAN+rVV10 at one k-point, without spin. A learned potential proposes how the ions follow a strain or a field, and directions in which it slides are pinned. That can leave one cell's modulus a fifth too high. The moduli are Voigt's averages, an upper bound. Neighbours are counted within 1.32 times the cation's usual distance to its three nearest anions, and their means are over the cations. The mean bond length averages each kind of bond's median. The formation energy is from the elements' crystals and molecules, with no correction. The electrons' responses are plain r²SCAN's. The spectrum is of independent electrons on a finer mesh, with the empty bands raised by HSE06's shift. Tauc's line is fitted where α is 30,000 to 200,000 per cm, and no gap is given where it ends well below the cells' lowest transitions. The index is at 633 nm, from ε∞ in a finite field, with that spectrum's dispersion.", "check_against_measurements": {"summary": "Against measurements on dense films and bulk glasses of oxides and oxynitrides, this method's mean error, and its root-mean-square error in a change, were: density 1% low and 5% (45 cases); Young's modulus 18% low and 21% (29 cases); index 1% high and 3% (34 cases); dielectric constant κ 3% low and 37% (76 cases); Tauc gap 13% low and 23% (31 cases, and 1 with no value). Over amorphous materials of all sorts, they were 1% high and 2% for 50 bond lengths, and 1% high and 13% for 53 coordination numbers. No formation energy or thermal conductivity was compared.", "properties": {"density": {"bar": "met", "least_change_taken_as_resolved": "12%"}, "Young's modulus": {"bar": "missed, with an error in a change of 21% (23% among films), against a bar of 11% and 64% for predicting no change", "least_change_taken_as_resolved": "26%"}, "refractive index": {"bar": "missed, with an error in a change of 4.1% among films, against a bar of 3.5% and 19% for predicting no change", "least_change_taken_as_resolved": "7%"}, "dielectric constant κ": {"bar": "missed, with an error in a change of 37% (45% among films), against a bar of 15% and 90% for predicting no change", "least_change_taken_as_resolved": "57%"}, "Tauc gap": {"bar": "missed, with an error in a change of 23%, against a bar of 9% and 39% for predicting no change", "least_change_taken_as_resolved": "26%"}, "mean bond length": {"bar": "missed, with an error in a change of 2.7% among films, against a bar of 2% and 22% for predicting no change", "least_change_taken_as_resolved": "4%"}, "mean coordination number": {"bar": "missed, with an error in a change of 13% (15% among films), against a bar of 10% and 69% for predicting no change", "least_change_taken_as_resolved": "17%"}}}, "atoms_in_the_cell": {"Ge": 5, "O": 71, "Ta": 16, "W": 7}, "density_g_per_cm3": 6.454, "youngs_modulus_gpa": 78.218, "mean_coordination": 5.464, "mean_bond_length_angstrom": 1.913, "formation_energy_ev_per_atom": -2.607, "static_dielectric_constant": 17.639, "refractive_index": 2.027, "tauc_gap_ev": 4.18, "bulk_modulus_gpa": 65.268, "shear_modulus_gpa": 30.078, "electronic_dielectric_constant": 3.918, "hse06_gap_between_levels_at_gamma_ev": 4.2, "failures": [], "structure_from_the_learned_potential": {"cubic_cell_side_angstrom": 11.43, "positions_angstrom": {"Ge": [[7.528, 0.051, 5.73], [6.495, 1.624, 3.145], [8.28, 5.243, 8.14], [3.641, 1.337, 9.242], [8.798, 5.223, 5.054]], "O": [[3.023, 8.02, 10.202], [4.189, 5.871, 0.196], [3.451, 4.523, 6.514], [7.523, 2.987, 11.427], [9.039, 8.743, 6.15], [7.053, 1.422, 4.79], [2.691, 9.074, 4.656], [5.078, 6.372, 5.994], [2.987, 10.546, 6.858], [7.096, 5.041, 4.877], [1.483, 9.384, 8.527], [3.075, 8.826, 1.915], [0.628, 6.762, 7.369], [0.196, 10.126, 6.489], [11.07, 3.598, 0.374], [1.859, 6.724, 1.077], [8.244, 8.252, 11.007], [8.457, 10.475, 8.606], [3.455, 2.374, 7.869], [4.978, 3.619, 1.079], [0.809, 10.905, 1.215], [0.539, 6.987, 10.185], [9.195, 8.86, 2.821], [7.126, 0.622, 1.838], [0.621, 8.464, 2.868], [2.515, 4.05, 1.4], [4.259, 4.538, 9.288], [2.203, 0.336, 9.197], [6.405, 5.886, 2.38], [9.274, 6.801, 4.45], [9.042, 4.046, 9.148], [9.334, 2.011, 1.8], [6.926, 5.651, 11.149], [9.56, 1.78, 10.681], [0.143, 2.212, 2.888], [2.454, 3.003, 4.285], [10.993, 11.383, 8.548], [10.297, 8.604, 8.748], [1.321, 1.28, 6.737], [10.687, 8.563, 0.334], [2.037, 11.398, 3.999], [4.767, 1.636, 3.013], [4.558, 4.393, 3.743], [0.02, 5.208, 2.196], [5.538, 6.935, 8.912], [9.283, 5.216, 6.723], [3.972, 6.969, 3.376], [7.334, 0.261, 10.599], [4.997, 10.417, 4.75], [8.864, 4.52, 1.411], [10.909, 11.04, 3.269], [6.634, 4.783, 7.748], [9.699, 4.04, 4.149], [8.329, 6.737, 9.068], [2.462, 1.499, 1.934], [1.735, 6.494, 4.635], [6.512, 11.324, 7.158], [1.795, 4.688, 10.489], [6.775, 7.719, 4.241], [7.041, 3.228, 2.777], [5.069, 0.369, 9.223], [3.029, 6.638, 7.773], [1.022, 4.061, 6.382], [10.143, 5.756, 10.987], [9.169, 0.049, 6.331], [7.656, 10.178, 4.56], [3.816, 1.329, 5.558], [3.561, 2.249, 10.695], [9.467, 10.865, 0.874], [6.234, 9.299, 9.422], [5.449, 8.109, 0.269]], "Ta": [[6.746, 4.384, 1.312], [9.274, 3.675, 10.967], [3.561, 4.126, 11.034], [0.601, 5.464, 0.321], [4.915, 5.595, 7.785], [2.564, 2.776, 6.225], [1.825, 5.745, 6.346], [3.533, 3.098, 2.705], [1.676, 7.627, 8.834], [5.544, 5.938, 4.159], [6.651, 7.355, 10.446], [3.586, 7.597, 0.467], [10.358, 3.689, 2.425], [9.891, 10.001, 7.348], [9.901, 7.622, 10.301], [10.799, 9.615, 1.966]], "W": [[2.376, 7.918, 3.409], [8.36, 8.457, 4.397], [6.73, 10.918, 9.042], [1.033, 0.63, 2.614], [8.53, 0.901, 0.589], [1.148, 11.194, 7.778], [3.469, 11.029, 5.213]]}}, "structure_relaxed_by_dft": {"cubic_cell_side_angstrom": 11.349, "positions_angstrom": {"Ge": [[7.493, 0.083, 5.692], [6.413, 1.645, 3.15], [8.249, 5.175, 8.055], [3.599, 1.295, 9.218], [8.645, 5.214, 4.987]], "O": [[3.086, 7.932, 10.296], [4.184, 5.82, 0.245], [3.472, 4.455, 6.478], [7.507, 2.898, 0.026], [8.908, 8.668, 6.065], [6.981, 1.475, 4.799], [2.7, 8.99, 4.59], [4.932, 6.407, 5.872], [2.976, 10.428, 6.838], [6.939, 5.082, 4.813], [1.514, 9.292, 8.558], [2.93, 8.939, 1.884], [0.706, 6.715, 7.392], [0.225, 9.959, 6.451], [11.032, 3.526, 0.44], [1.867, 6.716, 1.245], [8.242, 8.157, 10.942], [8.382, 10.303, 8.549], [3.428, 2.341, 7.853], [4.908, 3.574, 1.079], [0.773, 10.837, 1.181], [0.6, 6.934, 10.231], [9.069, 8.822, 2.723], [7.029, 0.651, 1.83], [0.523, 8.455, 2.91], [2.383, 4.092, 1.327], [4.334, 4.483, 9.195], [2.141, 0.33, 9.187], [6.389, 5.881, 2.317], [9.122, 6.766, 4.319], [8.971, 3.958, 9.067], [9.277, 1.972, 1.837], [6.883, 5.546, 11.012], [9.551, 1.747, 10.633], [0.17, 2.244, 2.991], [2.433, 2.973, 4.259], [10.887, 11.234, 8.496], [10.263, 8.474, 8.662], [1.292, 1.236, 6.707], [10.635, 8.495, 0.328], [2.023, 11.316, 3.962], [4.68, 1.664, 3.031], [4.421, 4.465, 3.645], [0.001, 5.18, 2.253], [5.567, 6.854, 8.804], [9.233, 5.241, 6.629], [3.97, 7.015, 2.981], [7.269, 0.289, 10.483], [5.014, 10.336, 4.726], [8.793, 4.495, 1.385], [10.779, 11.031, 3.235], [6.626, 4.719, 7.574], [9.535, 3.981, 4.148], [8.305, 6.659, 9.002], [2.394, 1.525, 1.858], [1.841, 6.448, 4.569], [6.455, 11.232, 7.103], [1.832, 4.694, 10.333], [6.616, 7.758, 4.163], [6.972, 3.244, 2.789], [4.987, 0.278, 9.166], [3.081, 6.567, 7.777], [1.038, 4.044, 6.348], [10.144, 5.628, 10.889], [9.13, 0.044, 6.305], [7.624, 10.19, 4.457], [3.784, 1.284, 5.539], [3.561, 2.214, 10.666], [9.334, 10.776, 0.839], [6.165, 9.173, 9.39], [5.531, 8.047, 0.365]], "Ta": [[6.691, 4.359, 1.285], [9.266, 3.668, 10.904], [3.578, 4.121, 10.892], [0.73, 5.375, 0.434], [4.913, 5.546, 7.647], [2.535, 2.715, 6.199], [1.869, 5.72, 6.318], [3.443, 3.103, 2.647], [1.779, 7.547, 8.9], [5.417, 6.012, 4.035], [6.648, 7.3, 10.353], [3.704, 7.572, 0.672], [10.271, 3.633, 2.46], [9.819, 9.862, 7.274], [9.89, 7.495, 10.216], [10.649, 9.623, 1.866]], "W": [[2.249, 7.895, 3.299], [8.238, 8.436, 4.298], [6.669, 10.793, 8.967], [0.996, 0.638, 2.609], [8.423, 0.945, 0.564], [1.142, 11.051, 7.747], [3.456, 10.891, 5.176]]}}, "run_times": ["melt and quench on the learned potential PET-MAD-S 1.6, 5 runs (99 to 102 atoms): 8,403 to 9,998 s each on 4 vCPUs (AMD EPYC).", "r²SCAN+rVV10 relaxation in VASP, 6 runs (99 to 102 atoms): 1,021 to 2,300 s each on 16 vCPUs (AMD EPYC).", "r²SCAN response to a field in VASP, 4 runs (99 to 102 atoms): 1,835 to 3,441 s each on 16 vCPUs (AMD EPYC, Intel Xeon).", "r²SCAN response to a field in VASP (again, by damped steps, as the Born charges had missed their sum rule) (99 atoms): 3,712 s on 16 vCPUs (AMD EPYC).", "r²SCAN+rVV10 force constants in VASP, 4 runs (99 to 102 atoms): 990 to 2,178 s each on 16 vCPUs (AMD EPYC, Intel Xeon).", "r²SCAN+rVV10 elastic constants in VASP, 6 runs (99 to 102 atoms): 1,850 to 2,971 s each on 16 vCPUs (AMD EPYC, Intel Xeon).", "HSE06 levels in VASP, 4 runs (99 to 102 atoms): 223 to 545 s each on 16 vCPUs (AMD EPYC, Intel Xeon).", "r²SCAN optical spectrum in VASP, 4 runs (99 to 102 atoms): 532 to 1,322 s each on 16 vCPUs (AMD EPYC, Intel Xeon).", "melt and quench on the learned potential PET-MAD-S 1.6 (with VASP's single points, to correct its pressure) (102 atoms): 10,671 s on 4 vCPUs (AMD EPYC)."]}